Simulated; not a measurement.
{"formula": "Y4Ni2Ge4Bi", "space_group": "C2/m", "property": "Bader charges", "method": {"name": "r²SCAN, with Bader's analysis of the density", "program": "our DFT code", "known_error": "In our tests on over 100 crystals, our DFT code's and VASP's mean charges of an element differed by 0.01 e in the median, and by about 0.3 e at most, in perchlorates, where our DFT code's match a calculation with all the electrons."}, "notes": ["Sites are numbered by element in the order of the structure's list, and are given only where an element's atoms differ by 0.05 e or more.", "A Bader charge is not an oxidation state: in a salt it's usually smaller, and in an alloy it also counts how the atoms share the space.", "Our own script averages the atoms' charges, and gives any maximum of the density on a bond between two like atoms of a non-metal or metalloid to those atoms.", "Electrons between the atoms, as in an electride, count as an atom's unless the density has a maximum there.", "The values leave out spin–orbit coupling."], "values": {"mean_charges_e": {"Y": 1.61, "Ni": -0.52, "Ge": -1.15, "Bi": -0.8}, "charges_of_unlike_sites_e": {"Y1": 1.57, "Y2": 1.64, "Ge1": -1.21, "Ge2": -1.08}, "mean_basin_volumes_Å3": {"Y": 16.2, "Ni": 15.6, "Ge": 23.9, "Bi": 33.3}}, "structure": {"cell": {"a": 15.742, "b": 4.195, "c": 7.219, "beta": 109.38}, "sites": [["Y", "4i", 0.3435, 0, 0.0644], ["Y", "4i", 0.4092, 0, 0.6127], ["Ni", "4i", 0.2177, 0, 0.6215], ["Ge", "4i", 0.0699, 0, 0.6529], ["Ge", "4i", 0.2096, 0, 0.2704], ["Bi", "2a", 0, 0, 0]], "relaxed_in": "r²SCAN", "starting_structure": "a calculated one, made by putting other elements into a structure from the Materials Project or the Crystallography Open Database and relaxing it with the learned potential PET-OMat"}, "ground_state": {"method": "r²SCAN", "program": "our DFT code", "energy_above_hull_meV_per_atom": 66, "magnetic_order": "none"}, "run_times": {"this_property": ["Our DFT code, r²SCAN single point with Bader charges (11 atoms, 432 k-points): 26 s on 16 vCPUs (AMD EPYC)."]}}